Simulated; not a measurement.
{"formula": "InVO4", "space_group": "Cmcm", "property": "electronic permittivity and Born charges", "method": {"name": "HSE06 perturbation theory, with the ions held, on the structure from r²SCAN", "program": "dft", "known_error": "In our tests of HSE06 on 19 crystals without moments, the electronic permittivity was typically 2% from the measured one, and at worst 35% too low."}, "notes": ["The indices and the reflectance, at normal incidence, hold well below the gap and above the vibrations, and the polarisability is by Clausius and Mossotti's relation. A single permittivity is a mean over directions, and the single index and the reflectance follow from the mean electronic permittivity. The principal indices are listed lowest first, and the birefringence is their spread.", "Tensors have x along a and y in the plane of a and b, and a Born tensor is that of the atom at its site's listed position, with a row for each direction of the field. An element's sites are numbered in the structure's order.", "The structure's stability wasn't tested in HSE06.", "The remaining notes are on the crystal's structure and ground state.", "In our tests on thirteen oxides of pentavalent V, the gap in r²SCAN was from 13% narrower than the measured one to 30% wider, and more often wider."], "values": {"electronic_permittivity": 3.67, "refractive_index": 1.92, "principal_refractive_indices": [1.896, 1.901, 1.949], "birefringence": 0.053, "reflectance_below_the_gap": 0.099, "electronic_polarisability_Å3_per_formula_unit": 9.14, "electronic_permittivity_tensor": [[3.8, 0, 0], [0, 3.61, 0], [0, 0, 3.6]], "born_charges_e": [{"site": "In", "mean": 3.85, "tensor": [[3.98, 0, 0], [0, 3.9, -1.06], [0, 0.96, 3.68]]}, {"site": "V", "mean": 3.92, "tensor": [[4.4, 0, 0], [0, 3.77, 0], [0, 0, 3.59]]}, {"site": "O1", "mean": -1.69, "tensor": [[-0.77, 0, 0], [0, -2.18, -1.08], [0, -1.44, -2.12]]}, {"site": "O2", "mean": -2.2, "tensor": [[-3.41, 1.28, 0], [1.32, -1.66, 0], [0, 0, -1.52]]}]}, "structure": {"cell": {"a": 5.745, "b": 8.523, "c": 6.645}, "sites": [["In", "4a", 0, 0, 0], ["V", "4c", 0, 0.3599, 0.25], ["O", "8f", 0, 0.248, 0.0458], ["O", "8g", 0.2431, 0.9752, 0.25]], "relaxed_in": "r²SCAN", "starting_structure": "a measured one from the Crystallography Open Database"}, "ground_state": {"method": "r²SCAN", "program": "dft", "energy_above_hull_meV_per_atom": 0, "magnetic_order": "none"}, "run_times": {"this_property": ["HSE06 single point (12 atoms, 16 k-points): 19 s on 16 vCPUs (Intel Xeon).", "HSE06 DFPT permittivity and Born charges with their ground state (12 atoms, 16 k-points): 3.0 min on 16 vCPUs (AMD EPYC).", "Together these used 53 vCPU-minutes."]}}